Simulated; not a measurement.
{"formula": "Ho5Ga3", "space_group": "P6_3/mcm", "property": "relaxed structure and formation energy", "method": {"name": "r²SCAN", "program": "our DFT code", "known_error": "On compounds of trivalent lanthanides with 4f in the core in our tests, it missed measured volumes by 1.5% and five formation enthalpies by 0.1 eV per atom on average. Its competing phases and elements may have used any of our builds. Put on one zero, their energies agreed within 0.13 meV per atom in nine of ten, but about one magnetic run in fifty ended in another state."}, "notes": ["A learned potential took the relaxation's first steps, and DFT finished it. No distortion of lower symmetry was looked for, except any that an order of spins or orbitals brings, so the crystal may be unstable against one.", "The hull is built from a list of measured and predicted phases of these elements, in the same method. Most of those were relaxed by a learned potential and then loosely by DFT, which in a few left the potential's cell as it was.", "The states at the Fermi level are averaged over about 0.1 eV.", "A label such as Ho1 counts that element's sites, in the structure's order.", "A real form can lie above another if it is made at high pressure or temperature. DFT can also misrank two forms, as r²SCAN puts rutile above anatase, and hcp Co above bcc.", "Ho is calculated as trivalent, with its 4f electrons held in the core, so their moment and levels are left out. Its PAW file is pslibrary's, regenerated with an added f projector that was set by agreement with VASP."], "caution": "Some of these results are doubtful; see the notes after them.", "values": {"formation_energy_eV_per_atom": -0.564, "energy_above_hull_meV_per_atom": 35, "band_gap_eV": 0.0, "states_at_fermi_level_per_eV_per_atom": 0.9, "unenhanced_sommerfeld_coefficient_mJ_per_K2_per_mol_of_atoms": 2.13, "density_g_per_cm3": 8.38, "volume_Å3_per_atom": 25.6, "magnetic_order_without_4f_moments": "ferromagnetic", "kind_of_order_is_decided_in_this_method": false, "net_moment_without_4f_moments_μB_per_formula_unit": 0.82, "dimensions_of_bonding": 3, "is_polar": false, "nearest_neighbours_Å": {"Ho–Ga": 2.95}, "neighbours": {"Ho1": "6 Ga at 3.09 Å and 8 Ho (2 at 3.25 and 6 at 3.62 Å)", "Ho2": "5 Ga (2 at 2.95, 1 at 3.01 and 2 at 3.46 Å) and 6 Ho (4 at 3.62 and 2 at 3.75 Å)", "Ga": "9 Ho (7 at 2.95 to 3.09 and 2 at 3.46 Å)"}, "shortest_distances_of_other_pairs_Å": {"Ga–Ga": 3.72}, "lowest_mixture_of_other_formulas": [{"formula": "Ho3Ga2", "space_group": "I4/mcm", "share_of_atoms": 0.938, "formation_energy_eV_per_atom": -0.639, "structure_is_from": "the Materials Project"}, {"formula": "Ho", "share_of_atoms": 0.062}], "energy_above_that_mixture_meV_per_atom": 35}, "structure": {"cell": {"a": 8.529, "c": 6.503}, "sites": [["Ho", "4d", "1/3", "2/3", 0], ["Ho", "6g", 0.2539, 0, 0.25], ["Ga", "6g", 0.6064, 0, 0.25]], "relaxed_in": "r²SCAN", "before_relaxation": {"source": "a calculated one from the Materials Project", "space_group": "P6_3/mcm", "cell": {"a": 8.521, "c": 6.51}, "sites": [["Ho", "4d", "1/3", "2/3", 0], ["Ho", "6g", 0.2534, 0, 0.25], ["Ga", "6g", 0.6057, 0, 0.25]]}}, "notes_on_the_results": {"notes": ["Its only moments lie outside the 4f shells of Ho. The real crystal's order would be set by the 4f moments, which are left out.", "The formation energy is relative to hcp Ho (with weak ferromagnetic 5d moments in r²SCAN; another order or stacking of that metal may lie slightly lower) and α-Ga.", "Another structure of this formula, one from the Materials Project in space group P4/ncc, lies 23 meV per atom below the crystal. That structure has a formation energy of −0.587 eV per atom and 25.0 Å³ per atom, and is listed with 32 atoms in its primitive cell. On its own mesh of k-points, that structure's gap is zero in r²SCAN. The Materials Project or the COD lists a sample in that space group.", "The relaxed crystal is itself among the listed phases, one from the Materials Project, and the Materials Project or the COD lists a sample in its space group.", "Formation energies here have false steps from one lanthanide to the next. The energy above the hull mostly cancels these steps. These calculations overstate the lanthanides' contraction.", "The magnetic order is undecided, since a rougher run with opposed spins, which are slight within the atomic spheres, ended near or below parallel spins and wasn't followed up. DFT often gives a metal weak moments, outside its 4f shells, that the real one lacks, so this one's may not be real. In the real crystal, ordered 4f spins can induce such weak moments, and set their order.", "Its lanthanide's own metal may have a lower magnetic order or stacking than we have counted, which could raise the energy above the hull slightly."]}, "run_times": {"relaxation_and_ground_state": ["The learned potential PET-OMat, first guess at the structure, which DFT may not use (16 atoms): 11 s on 4 vCPUs (AMD EPYC).", "Our DFT code, r²SCAN single point, 3 runs (16 atoms): from 14 s (150 k-points, light settings) to 33 s (288 k-points) on 4 vCPUs (AMD EPYC), summing to 80 s.", "Our DFT code, r²SCAN single point, 9 runs (spin-polarised): from 17 s (16 atoms, 150 k-points, light settings) to 2.0 min (32 atoms, 108 k-points, light settings) on 16 vCPUs (AMD EPYC), summing to 6.6 min.", "Our DFT code, r²SCAN relaxation (16 atoms, 150 k-points, spin-polarised, 9 steps): 54 s on 16 vCPUs (AMD EPYC).", "Our DFT code, r²SCAN single point with band energies (16 atoms, 288 k-points, bands at 68 k-points, spin-polarised): 62 s on 16 vCPUs (AMD EPYC).", "Together these used 2.4 vCPU-hours."]}}